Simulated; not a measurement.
{"formula": "MnPd8Ge2", "space_group": "Cm", "property": "orbital make-up of the electronic states", "method": {"name": "r²SCAN, with Löwdin's projections of the states", "program": "our DFT code", "known_error": "In our tests on 61 crystals, our DFT code and VASP agreed within 0.05 eV on a centre and 1 point on a share nine times in ten, but another choice of orbitals often changes a share by 10 to 60% of itself, and typically moves a centre by 0.1 eV, or by 0.3 for an early metal's d and 0.7 for a metal's p."}, "notes": ["Our DFT code projects the states on free atoms' orbitals, made orthogonal by Löwdin's method, and our own script averages over energy, so counts and shares are approximate.", "A shell's centre is the mean energy of the middle 80% of its filled states, over all its element's atoms, and its marks are the means around their 10% and 90% points. Its count includes its share of the bonds, so a formally empty shell has one too.", "Energies are from the Fermi level, and states are counted down to −12 eV, or −17 for Ge 4s and Ge 4p. A shell may have gaps between its marks, so its centre is a mean and needn't be a level. Weight in a distant band can pull a mark far out, and the centre too.", "Densities of states are of both spins, and are converged to about 5%, except beside narrow peaks and in dips. Those at the Fermi level are averaged over about 0.1 eV, so beside a steep edge they take in its tail.", "The rest of the states lies in shells that aren't named, such as most elements' outer s, or in no orbital, as between the atoms. Most metals' empty p shells aren't projected on, so their neighbours' counts and shares take in part of that weight.", "The remaining notes are on the crystal's structure and ground state.", "r²SCAN can give a metal moments that are too large, or that the real one lacks, and can choose the wrong order."], "caution": "The crystal's structure or ground state is in some doubt; see the notes after the results.", "structure": {"cell": {"a": 6.934, "b": 12.867, "c": 4.653, "beta": 126.01}, "sites": [["Mn", "2a", 0, 0, 0], ["Pd", "2a", 0.3569, 0, 0.6948], ["Pd", "2a", 0.5838, 0, 0.4024], ["Pd", "4b", 0.246, 0.3077, 0.7658], ["Pd", "4b", 0.2593, 0.1719, 0.2526], ["Pd", "4b", 0.4674, 0.3827, 0.4727], ["Ge", "4b", 0.0284, 0.3392, 0.0457]], "relaxed_in": "r²SCAN", "starting_structure": "a calculated one from the Alexandria database"}, "values": {"filled_shells": {"Mn 3d": {"electrons_per_atom": 5.4, "centre_eV": -3.1, "lower_mark_eV": -4.7, "upper_mark_eV": -1.3}, "Pd 4d": {"electrons_per_atom": 9.4, "centre_eV": -2.89, "lower_mark_eV": -4.9, "upper_mark_eV": -1.1}, "Ge 4s": {"electrons_per_atom": 1.4, "centre_eV": -9.42, "lower_mark_eV": -10.4, "upper_mark_eV": -2.7}, "Ge 4p": {"electrons_per_atom": 2.7, "centre_eV": -4.23, "lower_mark_eV": -5.9, "upper_mark_eV": -0.9}}, "states_at_the_fermi_level_per_eV_per_atom": 0.41, "mean_states_per_eV_per_atom_in_ranges_from_the_fermi_level": {"−1.5 to 0 eV": 1.05, "−0.3 to 0 eV": 0.4, "0 to 0.3 eV": 0.37, "0 to 1.5 eV": 0.34}, "shares_at_the_fermi_level_percent": {"Pd 4d": 51, "Ge 4p": 21, "Mn 3d": 4, "Ge 4s": 4, "the rest": 20}, "states_at_the_fermi_level_per_eV_per_atom_of_its_element": {"Mn 3d": 0.19, "Pd 4d": 0.29, "Ge 4s": 0.08, "Ge 4p": 0.46}}, "ground_state": {"method": "r²SCAN", "program": "our DFT code", "energy_above_hull_meV_per_atom": 58, "magnetic_order": "antiferromagnetic", "kind_of_order_is_decided_in_this_method": false}, "notes_on_the_results": {"notes": ["Within 1.5 eV of the Fermi level the density of states, per eV and atom and averaged over about 0.1 eV, is highest (1.79) at −1.40 eV. Within 1.5 eV of the Fermi level it is lowest (0.30) at +1.30 eV.", "The remaining notes are on the crystal's structure and ground state.", "The magnetic order is undecided, since the lowest states are too close to rank with confidence."]}, "run_times": {"this_property": ["Our DFT code, r²SCAN single point with density of states (22 atoms, 168 k-points, 840-point k-mesh for the density of states, spin-polarised): 43 min on 16 vCPUs (Intel Xeon)."]}}